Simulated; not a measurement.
{"formula": "CoP3", "space_group": "Im-3", "property": "relaxed structure and ground state", "method": {"name": "optB86b-vdW", "program": "VASP 6.6.1", "in_general": "The crystal is relaxed with density functional theory in VASP, a plane-wave PAW code, using optB86b-vdW, a nonlocal van der Waals functional, with spin. DFT starts from a learned potential's guess (PET-MAD or PET-OMat) where that lies near the starting structure, and from the starting structure too where the guess goes far. A few collinear magnetic orders are tried wherever a moment survives, and the relaxation keeps the starting symmetry unless such an order lowers it. All this is at 0 K, for perfectly ordered crystals, without zero-point energy, spin–orbit coupling or a Hubbard U. VASP gives the energies, forces and stresses, and our own optimiser moves the atoms and the cell, with the stress corrected for the finite cutoff."}, "values": {"volume_Å3_per_atom": 14.29, "density_g_per_cm3": 4.41, "formation_energy_eV_per_atom": -0.545, "band_gap_eV": 0.0, "magnetic_order": "none"}, "structure": {"cell": {"a": 7.705}, "sites": [["Co", "8c", 0.25, 0.25, 0.25], ["P", "24g", 0, 0.1463, 0.3473]], "relaxed_in": "optB86b-vdW", "starting_structure": "a measured one from the Crystallography Open Database", "before_relaxation": {"space_group": "Im-3", "cell": {"a": 7.711}, "sites": [["Co", "8c", 0.25, 0.25, 0.25], ["P", "24g", 0, 0.1451, 0.349]]}}, "measured": ["Measured at an unlisted temperature: a = 7.711 Å (Jeitschko et al., Zeitschrift für anorganische und allgemeine Chemie 626, 1112, 2000; COD 1526482). The relaxed volume is 0.2% smaller. In the measured cell, the relaxed fractional coordinates put every atom within 0.02 Å of its measured place."], "notes_on_the_results": {"notes": ["Relaxed CoP₃: space group Im-3, 16 atoms in the primitive cell, 14.29 Å³ per atom, 4.41 g/cm³", "Neighbours: Co has 6 P at 2.22 Å [CoP₆ octahedron, angles 84 to 96°]. P has 2 Co at 2.22 Å and 2 P at 2.25 and 2.35 Å. The shortest Co–Co distance is 3.85 Å.", "Formation energy: −0.545 eV per atom, from ferromagnetic hcp Co (space group P6_3/mmc) and black P (space group Cmce; measured enthalpies start from red P or else from white P, which lies higher).", "Magnetism: no moments. No lower state came from starting with parallel spins.", "Band gap (optB86b-vdW): none, as the valence and conduction bands overlap, by at least 0.13 eV. The density of states at the Fermi level, averaged over about 0.1 eV, is 0.03 per eV per atom."]}, "run_times": {"this_calculation": ["VASP, optB86b-vdW single point, 5 runs (16 atoms): from 31 s (5×5×5 k-mesh, light settings) to 77 s (6×6×6 k-mesh) on 32 vCPUs (AMD EPYC), summing to 4.5 min.", "The learned potential PET-OMat, finite-difference Hessian to precondition DFT's relaxation (16 atoms): 8 s on 4 vCPUs (Intel Xeon).", "VASP, optB86b-vdW relaxation (16 atoms, 5×5×5 k-mesh, 4 steps): 2.8 min on 32 vCPUs (AMD EPYC).", "VASP, optB86b-vdW single point with band energies (16 atoms, 6×6×6 k-mesh, bands at 160 k-points): 4.3 min on 32 vCPUs (AMD EPYC).", "Together these used 6.2 vCPU-hours."]}}